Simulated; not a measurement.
{"formula": "TiVSnC", "space_group": "P-3m1", "property": "optical response and colour of a metal", "method": {"name": "r²SCAN", "program": "dft", "known_error": "In our tests on 21 metals, its reflectance near 633 nm missed the measured one by 4 percentage points in the median, but by 19 to 28 in copper, TiN and AuAl₂, and in an earlier test by 38 in VN."}, "notes": ["The spectrum is that of independent particles, without local fields or spin–orbit coupling. The free electrons' damping isn't calculated, but taken as 0.1 eV. The transitions between bands are smeared by 0.1 eV, and their lifetimes, which would smooth peaks and dips, are left out.", "A reflectance is a flat surface's at normal incidence, and the colour is that of its mirror reflection in daylight. They and ε are means over polarisations. The film is free-standing and has that mean ε, and the sunlight is AM1.5G. The sphere is far smaller than the wavelength, and a value for a range is a mean over photon energy. The dip is the lowest clear local minimum from 390 to 750 nm, and its place is only rough.", "The lowest plasmon is taken as the first energy at which ε₁ rises through zero with an ε₂ under 2, or under 5 if that zero is sharp. The strongest peak of energy loss can lie far higher. Over 8 eV ε₁ often grazes zero, so the plasmon can be many eV wide, and another zero could have counted. Its energy hasn't been tested against measurement.", "The remaining notes are on the crystal's structure and ground state.", "r²SCAN puts grey tin, the reference for Sn, about 0.1 eV per atom too far below white tin, the metal (against the real difference in Mehl et al., arXiv:2010.07168). So a metal's formation energy can be about 0.1 eV too high for each Sn atom, as our fit to measured intermetallics also finds, with a wide scatter. That changes its energy above the hull only where elemental Sn is a competing phase."], "values": {"unscreened_plasma_energy_of_free_electrons_eV": 4.04, "least_unscreened_plasma_energy_over_polarisations_eV": 2.07, "polarisation_of_plasmon_and_onset": "across c", "lowest_plasmon_eV": 16.84, "interband_onset_eV": null, "reflectance_percent": {"450 nm": 46, "550 nm": 44, "633 nm": 47, "650 nm": 49}, "permittivity_at_633_nm": {"ε1": 2.3, "ε2": 15}, "dip_in_reflectance": {"wavelength_nm": 560, "reflectance_percent": 44}, "interband_ε2": {"0.5 eV": 57, "0.75 eV": 47, "1 eV": 26, "1.25 eV": 27, "1.5 eV": 24, "2 eV": 15, "3 eV": 14, "5 eV": 13}, "colour_CIELAB": {"L*": 73, "a*": 1, "b*": -1, "C*": 2}, "sunlight_absorbed_by_an_opaque_piece_percent": 45, "daylight_through_a_10_nm_film_percent": 28, "width_of_hyperbolic_range_eV": 0.0, "absorption_of_a_small_sphere_in_water_um2_per_um3": {"400 to 700 nm": 13, "700 to 1350 nm": 5.8}, "mean_interband_ε2_from_800_to_2500_nm": 34}, "structure": {"cell": {"a": 3.142, "c": 13.24}, "sites": [["Ti", "2d", "1/3", "2/3", 0.0846], ["V", "2d", "1/3", "2/3", 0.4274], ["Sn", "2d", "1/3", "2/3", 0.7403], ["C", "1a", 0, 0, 0], ["C", "1b", 0, 0, 0.5]], "relaxed_in": "r²SCAN", "starting_structure": "a calculated one, made by putting other elements into a structure from the Materials Project or the Crystallography Open Database and relaxing it with the learned potential PET-OMat"}, "ground_state": {"method": "r²SCAN", "program": "dft", "energy_above_hull_meV_per_atom": 22, "magnetic_order": "none"}, "notes_on_the_results": {"notes": ["The free electrons' plasma energy is 4.04 eV (4.7 across c and 2.1 along c). The plasmon is given for light polarised across c, where the crystal conducts best. That polarisation's ε₁ first rises through zero at 1.27 eV, but with an ε₂ of 22 that is too damped to count as a plasmon. The lowest zero that is sharp, or has little loss, is the plasmon at 16.84 eV.", "For light polarised across c, the ε₂ of the transitions between bands is already over 1 at 0.3 eV, the lowest energy that is looked at, so no onset is given. A clear window, in which it stays under 1 just above the plasmon, is looked for only where the plasmon lies under 5 eV.", "At 633 nm, by axis, ε is 3.8 + 17i across c and −0.64 + 13i along c.", "The absorption of a small sphere of it in water has no strong, clear peak between 0.5 and 5 eV, but rises to 41 μm² per μm³ by 5 eV. The sphere's plasmon needs ε₁ near −3.5 and a small ε₂.", "From 0.3 eV, the lowest energy that is looked at, to 1.27 eV, ε₁ is negative for one polarisation and positive for another, and that is the widest of several such stretches. But to count as hyperbolic it has to be larger in size than ε₂ in both, and no such range is 0.05 eV wide. Within that stretch it comes nearest at 1.10 eV, where ε is −7.5 + 22i across c and 12 + 34i along c."]}, "run_times": {"this_property": ["r²SCAN single point with independent-particle optics (8 atoms, 784 k-points, 101 bands, k·p interpolation between the k-points): 62 s on 4 vCPUs (AMD EPYC)."]}}